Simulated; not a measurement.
{"formula": "Zn2OSe", "space_group": "I-42d", "property": "surface energy and band edges", "of": {"face": "(1 0 1)", "termination": "half a plane of Zn, with Se at 0.57 Å beneath it as cut"}, "method": {"name": "r²SCAN on a slab, with HSE06 for the band edges that are marked so", "program": "dft", "known_error": "In our tests on ten faces, ionisation energies were on average 0.4 eV off in HSE06 and 0.8 in r²SCAN, and up to 1.1 and 1.7 too low (MgO), and seven faces' affinities 0.3 and 0.4 eV off on average, and up to 0.9 and 1.2; the surface energy is untested."}, "notes": ["The cut leaves half of one plane on each side, and a face that ends in a whole plane can have very different values.", "The cut breaks 10.4 Zn–Se (2.44 Å) and 3.5 Zn–O (2.01 Å) bonds per nm², for the two new faces together.", "The slab is bare and stoichiometric. A learned potential (PET-OMat) chose its cut and starting positions, from which r²SCAN relaxed it, with its middle held. A reconstruction may have been missed.", "The remaining notes are on the crystal's structure and ground state.", "The gap of an oxide of Zn, Cd, In or tetravalent Sn in r²SCAN is often half the real one."], "caution": "Some of these results are doubtful; see the notes after them.", "values": {"surface_energy_J_per_m2": 0.66, "ionisation_energy_eV": 6.01, "electron_affinity_eV": 4.86, "ionisation_energy_hse06_eV": 6.43, "electron_affinity_hse06_eV": 4.6, "gap_at_face_eV": 1.15, "tensile_surface_stress_averaged_over_directions_N_per_m": 2.0, "outer_atoms_move_out_from_slab_middle_A": {"Zn": -0.57}}, "structure": {"cell": {"a": 5.092, "c": 10.129}, "sites": [["Zn", "8d", 0.176, 0.25, 0.125], ["O", "4a", 0, 0, 0], ["Se", "4b", 0, 0, 0.5]], "relaxed_in": "r²SCAN", "starting_structure": "a calculated one from the Alexandria database", "slab": {"atoms": 80, "thickness_A": 22.7, "surface_cell": {"a": 5.09, "b": 11.34, "gamma": 90.0}}}, "ground_state": {"method": "r²SCAN", "program": "dft", "energy_above_hull_meV_per_atom": 102, "magnetic_order": "none"}, "notes_on_the_results": {"notes": ["Relaxing moves Se atoms by up to 1.3 Å, so the values are of a face that has rearranged, and may no longer end as it was cut."]}, "run_times": {"this_property": ["The learned potential PET-OMat, first guess at the structure, which DFT may not use (8 atoms): 7 s on 4 vCPUs (AMD EPYC).", "The learned potential PET-OMat, screening and relaxations of candidate slabs, 3 runs (at most 128 atoms): from 39 s (1 face) to 7.2 min (13 faces) on 16 vCPUs (AMD EPYC), summing to 9.0 min.", "r²SCAN relaxation in a fixed cell, 6 runs (cell with vacuum): from 14 s (24 atoms, 9 k-points, 4 steps) to 59 s (80 atoms, 8 k-points, 6 steps) on 16 vCPUs (AMD EPYC), summing to 3.3 min.", "r²SCAN single point, 6 runs (cell with vacuum): from 15 s (48 atoms, 6 k-points) to 39 s (80 atoms, 8 k-points) on 16 vCPUs (AMD EPYC), summing to 2.4 min.", "r²SCAN single point, 6 runs: from 10 s (8 atoms, 112 k-points) to 41 s (24 atoms, 16 k-points, cell with vacuum) on 4 vCPUs (AMD EPYC), summing to 2.2 min.", "r²SCAN single point with band energies, 3 runs (cell with vacuum): from 40 s (40 atoms, 16 k-points, bands at 20 k-points) to 2.2 min (80 atoms, 8 k-points, bands at 18 k-points) on 16 vCPUs (AMD EPYC), summing to 4.2 min.", "r²SCAN single point with band energies, 2 runs (8 atoms, bands at 1 k-point): 6 s (75 k-points) and 8 s (147 k-points) on 4 vCPUs (AMD EPYC).", "HSE06 single point, 4 runs: from 15 s (8 atoms, 147 k-points) to 2.4 min (48 atoms, 6 k-points, cell with vacuum) on 16 vCPUs (AMD EPYC), summing to 4.1 min.", "Together these used 6.3 vCPU-hours.", "These runs were for 3 cuts of its faces together."]}}